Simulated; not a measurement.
{"formula": "C10H14CoN8O2", "space_group": "C2/m", "property": "orbital make-up of the electronic states", "method": {"name": "r²SCAN+rVV10, with Löwdin's projections of the states", "program": "our DFT code", "known_error": "In our tests on 61 crystals, our DFT code and VASP agreed within 0.05 eV on a centre and 1 point on a share nine times in ten, but another choice of orbitals often changes a share by 10 to 60% of itself, and typically moves a centre by 0.1 eV, or by 0.3 for an early metal's d and 0.7 for a metal's p."}, "notes": ["Our DFT code projects the states on free atoms' orbitals, made orthogonal by Löwdin's method, and our own script averages over energy, so counts and shares are approximate.", "A shell's centre is the mean energy of the middle 80% of its filled states, over all its element's atoms, and its marks are the means around their 10% and 90% points. Its count includes its share of the bonds, so a formally empty shell has one too.", "What a shell has below the lowest energy that is counted, as in the 2s bands of N, O and F, is left out, so its count can be short.", "Energies are from the valence-band top, and states are counted down to −12 eV. A shell may have gaps between its marks, so its centre is a mean and needn't be a level. Weight in a distant band can pull a mark far out, and the centre too.", "The shares of the highest filled and the lowest empty state are means over any states that are degenerate with them. Those within 0.3 eV can differ, since a flatter band nearby can outweigh that state.", "The rest of the states lies in shells that aren't named, such as most elements' outer s, or in no orbital, as between the atoms. Most metals' empty p shells aren't projected on, so their neighbours' counts and shares take in part of that weight.", "The remaining notes are on the crystal's structure and ground state.", "Without a U, the gap in r²SCAN+rVV10 of a compound with moments on an open d shell can be several times too narrow.", "r²SCAN+rVV10 can choose the wrong magnetic order, or give one to a crystal that really has none."], "values": {"filled_shells": {"Co 3d": {"electrons_per_atom": 7.2, "centre_eV": -1.96, "lower_mark_eV": -5.6, "upper_mark_eV": -0.1}, "C 2p": {"electrons_per_atom": 2.4, "centre_eV": -6.14, "lower_mark_eV": -8.9, "upper_mark_eV": -3.8}, "O 2p": {"electrons_per_atom": 4.7, "centre_eV": -4.75, "lower_mark_eV": -8.4, "upper_mark_eV": -1.8}, "N 2p": {"electrons_per_atom": 3.3, "centre_eV": -4.64, "lower_mark_eV": -7.7, "upper_mark_eV": -1.7}, "H 1s": {"electrons_per_atom": 0.6, "centre_eV": -6.41, "lower_mark_eV": -9.9, "upper_mark_eV": -3.5}}, "shares_within_0.3_eV_of_the_valence_band_top_percent": {"Co 3d": 85, "N 2p": 7, "C 2p": 5, "O 2p": 2, "the rest": 1}, "shares_within_0.3_eV_of_the_conduction_band_bottom_percent": {"Co 3d": 88, "C 2p": 6, "N 2p": 4, "H 1s": 1, "the rest": 1}, "shares_of_the_highest_filled_state_percent": {"Co 3d": 79, "N 2p": 12, "O 2p": 4, "C 2p": 4, "the rest": 1}, "shares_of_the_lowest_empty_state_percent": {"Co 3d": 88, "C 2p": 7, "N 2p": 4, "the rest": 1}}, "structure": {"cell": {"a": 12.808, "b": 7.33, "c": 8.014, "beta": 111.77}, "sites": [["Co", "2a", 0, 0, 0], ["C", "4i", 0.1796, 0, 0.3518], ["C", "4i", 0.1657, 0, 0.642], ["C", "4i", 0.3544, 0, 0.612], ["C", "8j", 0.1177, 0.3462, 0.9266], ["O", "4i", 0.0749, 0, 0.2796], ["N", "4i", 0.2323, 0, 0.5287], ["N", "4i", 0.3704, 0, 0.1437], ["N", "8j", 0.1091, 0.2011, 0.9806], ["H", "4i", 0.2334, 0, 0.2724], ["H", "4i", 0.2214, 0, 0.7823], ["H", "4i", 0.3895, 0, 0.5072], ["H", "8j", 0.1164, 0.3788, 0.3042], ["H", "8j", 0.1115, 0.1199, 0.615]], "relaxed_in": "r²SCAN+rVV10", "starting_structure": "a measured one from the Crystallography Open Database"}, "ground_state": {"method": "r²SCAN+rVV10", "program": "our DFT code", "energy_above_hull_meV_per_atom": 232, "magnetic_order": "antiferromagnetic"}, "notes_on_the_results": {"notes": ["The remaining notes are on the crystal's structure and ground state.", "Its volume ends 6% smaller than in the measured structure from which it began. The calculation leaves out thermal and zero-point expansion."]}, "run_times": {"this_property": ["Our DFT code, r²SCAN+rVV10 single point with density of states (70 atoms, 48 k-points, 320-point k-mesh for the density of states, spin-polarised): 4.7 min on 16 vCPUs (AMD EPYC)."]}}